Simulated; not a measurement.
{"material": "amorphous Ba₀.₅Si₀.₅O₁.₂₉N₀.₁₄ on GaN", "family": "amorphous insulators on GaN and silicon carbide", "design": {"channel": "GaN", "host": "Ba", "guest": "Si", "share": 0.5, "nitrogen": 0.1}, "what": "one periodic stack of amorphous Ba₀.₅Si₀.₅O₁.₂₉N₀.₁₄ and GaN(0001), with two interfaces", "formula": "Ba23Ga120H18N128O66Si23", "method": "Quenched from the melt with the learned potential PET-MAD, and partly relaxed in r²SCAN with the channel's inner planes held. The barriers use this stack's line-up, HSE06 edges for the channel, and dielectric-dependent PBE0 edges for the vibrating glass. The channel is two mirrored halves, whose backs are capped with hydrogen and face each other across a gap.", "check_against_measurements": {"summary": "Barriers for holes were compared with 18 photoemission values from three groups, mostly of simple oxides on GaN. A change of insulator within one group's values was 0.63 eV off, against 1.03 eV for predicting no change, but among the metal oxides alone it was hardly better than predicting no change. Barriers for electrons failed the same check (1.6 eV off, no better than no change), and oxynitrides, the interface's own dipole and the other properties are unchecked.", "properties": {"barrier for holes": {"bar": "missed, with an error in a change of 0.63 eV, where 0.5 was allowed and predicting no change gives 1.03", "least_change_taken_as_resolved": "0.65 eV"}}, "failed": {"barrier for electrons": "an error in a change of 1.63 eV, against a bar of 0.50 and 1.60 for predicting no change"}}, "known_limit": "Against 12 measured cases on GaN and SiC, ten of this method's conduction edges were within about 0.8 eV, as often high as low. MgO's was about 3 eV too low, and that of an oxide of Al and Ti 1.5 eV too high. So a change in the barrier for electrons between insulators was no better than predicting none.", "caveats": ["By our own rule, a cell is partly crystallised if its cations' strongest Bragg peak is over half a perfect crystal's. Glassy ones have 0.15 to 0.4 of it, and some lie between.", "The hybrid's gaps of these glasses can miss those of real films by about 2 eV either way. Silica's is 9.9 eV against a measured 8.9 (Afanas'ev and Stesmans, 2000), and MgO's barriers on GaN are 2.3 eV for holes and 0.1 for electrons, against a measured 1.2 and 2.8 (Supardan and colleagues, 2019)."], "against_photoemission": "This very pair wasn't compared. In the check's SiO₂ on GaN, the barrier for holes is within 0.1 eV of the median of 2 series of measurements (whose values span 1.2 eV). Nitrogen moves the valence edge, and this design may miss by another amount.", "quench_ps": 13.8, "partly_crystallised": false, "strongest_bragg_peak_of_the_cations": 0.174, "barriers_ev": {"electrons": 1.732, "holes": 1.064}, "r2scan_gap_at_one_k_point_ev": 1.812, "largest_force_left_ev_angstrom": 0.097, "structure_from_learned_potential": {"lattice_angstrom": [[9.567, 5.524, 0.0], [-9.567, 5.524, 0.0], [0.0, 0.0, 49.895]], "sites_fractional": [["Ga", 0.0051, 0.5068, 0.5626], ["Ga", 0.1795, 0.8604, 0.563], ["Ga", 0.9989, 0.997, 0.5634], ["Ga", 0.1684, 0.3396, 0.5669], ["Ga", 0.3329, 0.6693, 0.5616], ["Ga", 0.3166, 0.1436, 0.5644], ["Ga", 0.4954, 0.4961, 0.5614], ["Ga", 0.6631, 0.8287, 0.5602], ["Ga", 0.501, 0.9977, 0.5598], ["Ga", 0.6638, 0.3317, 0.5623], ["Ga", 0.8331, 0.6662, 0.5604], ["Ga", 0.8355, 0.1657, 0.5621], ["N", 0.1682, 0.6789, 0.5503], ["N", 0.3441, 0.0042, 0.5461], ["N", 0.1625, 0.1704, 0.5514], ["N", 0.3317, 0.5005, 0.5497], ["N", 0.4989, 0.8311, 0.5476], ["N", 0.4905, 0.323, 0.551], ["N", 0.6646, 0.6626, 0.5486], ["N", 0.8328, 0.9984, 0.5488], ["N", 0.6694, 0.1685, 0.5504], ["N", 0.8334, 0.4974, 0.5497], ["N", 0.9991, 0.833, 0.5496], ["N", 0.0013, 0.3364, 0.5508], ["Ga", 0.1672, 0.6693, 0.5109], ["Ga", 0.3341, 0.0005, 0.5087], ["Ga", 0.1663, 0.1681, 0.5116], ["Ga", 0.3323, 0.4993, 0.5106], ["Ga", 0.4994, 0.8327, 0.5093], ["Ga", 0.4977, 0.3306, 0.5111], ["Ga", 0.6662, 0.6661, 0.5097], ["Ga", 0.8339, 1.0, 0.5102], ["Ga", 0.6672, 0.167, 0.5104], ["Ga", 0.8338, 0.4992, 0.5103], ["Ga", 0.0005, 0.8339, 0.5103], ["Ga", 0.0012, 0.3338, 0.5112], ["N", 0.0, 0.5, 0.4974], ["N", 0.1667, 0.8333, 0.4974], ["N", 0.0, 0.0, 0.4974], ["N", 0.1667, 0.3333, 0.4974], ["N", 0.3333, 0.6667, 0.4974], ["N", 0.3333, 0.1667, 0.4974], ["N", 0.5, 0.5, 0.4974], ["N", 0.6667, 0.8333, 0.4974], ["N", 0.5, 0.0, 0.4974], ["N", 0.6667, 0.3333, 0.4974], ["N", 0.8333, 0.6667, 0.4974], ["N", 0.8333, 0.1667, 0.4974], ["Ga", 0.0, 0.5, 0.4582], ["Ga", 0.1667, 0.8333, 0.4582], ["Ga", 0.0, 0.0, 0.4582], ["Ga", 0.1667, 0.3333, 0.4582], ["Ga", 0.3333, 0.6667, 0.4582], ["Ga", 0.3333, 0.1667, 0.4582], ["Ga", 0.5, 0.5, 0.4582], ["Ga", 0.6667, 0.8333, 0.4582], ["Ga", 0.5, 0.0, 0.4582], ["Ga", 0.6667, 0.3333, 0.4582], ["Ga", 0.8333, 0.6667, 0.4582], ["Ga", 0.8333, 0.1667, 0.4582], ["N", 0.1667, 0.6667, 0.4454], ["N", 0.3333, 1.0, 0.4454], ["N", 0.1667, 0.1667, 0.4454], ["N", 0.3333, 0.5, 0.4454], ["N", 0.5, 0.8333, 0.4454], ["N", 0.5, 0.3333, 0.4454], ["N", 0.6667, 0.6667, 0.4454], ["N", 0.8333, 1.0, 0.4454], ["N", 0.6667, 0.1667, 0.4454], ["N", 0.8333, 0.5, 0.4454], ["N", 0.0, 0.8333, 0.4454], ["N", 1.0, 0.3333, 0.4454], ["Ga", 0.1667, 0.6667, 0.4062], ["Ga", 0.3333, 1.0, 0.4062], ["Ga", 0.1667, 0.1667, 0.4062], ["Ga", 0.3333, 0.5, 0.4062], ["Ga", 0.5, 0.8333, 0.4062], ["Ga", 0.5, 0.3333, 0.4062], ["Ga", 0.6667, 0.6667, 0.4062], ["Ga", 0.8333, 1.0, 0.4062], ["Ga", 0.6667, 0.1667, 0.4062], ["Ga", 0.8333, 0.5, 0.4062], ["Ga", 0.0, 0.8333, 0.4062], ["Ga", 1.0, 0.3333, 0.4062], ["N", 0.0, 0.5, 0.3933], ["N", 0.1667, 0.8333, 0.3933], ["N", 0.0, 0.0, 0.3933], ["N", 0.1667, 0.3333, 0.3933], ["N", 0.3333, 0.6667, 0.3933], ["N", 0.3333, 0.1667, 0.3933], ["N", 0.5, 0.5, 0.3933], ["N", 0.6667, 0.8333, 0.3933], ["N", 0.5, 0.0, 0.3933], ["N", 0.6667, 0.3333, 0.3933], ["N", 0.8333, 0.6667, 0.3933], ["N", 0.8333, 0.1667, 0.3933], ["Ga", 0.0, 0.5, 0.3541], ["Ga", 0.1667, 0.8333, 0.3541], ["Ga", 0.0, 0.0, 0.3541], ["Ga", 0.1667, 0.3333, 0.3541], ["Ga", 0.3333, 0.6667, 0.3541], ["Ga", 0.3333, 0.1667, 0.3541], ["Ga", 0.5, 0.5, 0.3541], ["Ga", 0.6667, 0.8333, 0.3541], ["Ga", 0.5, 0.0, 0.3541], ["Ga", 0.6667, 0.3333, 0.3541], ["Ga", 0.8333, 0.6667, 0.3541], ["Ga", 0.8333, 0.1667, 0.3541], ["N", 0.1667, 0.6667, 0.3413], ["N", 0.3333, 1.0, 0.3413], ["N", 0.1667, 0.1667, 0.3413], ["N", 0.3333, 0.5, 0.3413], ["N", 0.5, 0.8333, 0.3413], ["N", 0.5, 0.3333, 0.3413], ["N", 0.6667, 0.6667, 0.3413], ["N", 0.8333, 1.0, 0.3413], ["N", 0.6667, 0.1667, 0.3413], ["N", 0.8333, 0.5, 0.3413], ["N", 0.0, 0.8333, 0.3413], ["N", 1.0, 0.3333, 0.3413], ["H", 0.3333, 1.0, 0.3208], ["H", 0.1667, 0.1667, 0.3208], ["H", 0.3333, 0.5, 0.3208], ["H", 0.5, 0.8333, 0.3208], ["H", 0.6667, 0.6667, 0.3208], ["H", 0.6667, 0.1667, 0.3208], ["H", 0.8333, 0.5, 0.3208], ["H", 0.0, 0.8333, 0.3208], ["H", 1.0, 0.3333, 0.3208], ["Ga", 0.9998, 0.4953, 0.9953], ["Ga", 0.1727, 0.8342, 0.9959], ["Ga", 0.0032, 0.9992, 0.9952], ["Ga", 0.1686, 0.333, 0.0027], ["Ga", 0.3333, 0.6651, 0.0019], ["Ga", 0.3351, 0.17, 0.002], ["Ga", 0.5, 0.5018, 0.0037], ["Ga", 0.6714, 0.8337, 0.0001], ["Ga", 0.5002, 0.0016, 0.0071], ["Ga", 0.6676, 0.3376, 0.9998], ["Ga", 0.836, 0.666, 0.0016], ["Ga", 0.8258, 0.1606, 0.9966], ["N", 0.1654, 0.6647, 0.0114], ["N", 0.3333, 0.0016, 0.0132], ["N", 0.1643, 0.1623, 0.0132], ["N", 0.334, 0.5012, 0.0152], ["N", 0.5034, 0.8354, 0.0132], ["N", 0.5027, 0.3358, 0.0144], ["N", 0.6684, 0.6683, 0.0143], ["N", 0.8363, 0.9998, 0.0113], ["N", 0.6665, 0.1705, 0.0128], ["N", 0.8375, 0.4985, 0.0125], ["N", 0.0057, 0.8347, 0.0109], ["N", 0.9957, 0.3278, 0.0112], ["Ga", 0.1647, 0.666, 0.0508], ["Ga", 0.3309, 0.9994, 0.0527], ["Ga", 0.1649, 0.1649, 0.052], ["Ga", 0.3332, 0.4999, 0.0534], ["Ga", 0.5008, 0.832, 0.053], ["Ga", 0.5009, 0.3335, 0.0528], ["Ga", 0.6676, 0.6674, 0.0528], ["Ga", 0.8352, 0.0008, 0.0507], ["Ga", 0.6693, 0.1694, 0.0525], ["Ga", 0.835, 0.4999, 0.0515], ["Ga", 0.0018, 0.835, 0.0507], ["Ga", 0.9986, 0.3332, 0.0508], ["N", 0.0, 0.5, 0.0649], ["N", 0.1667, 0.8333, 0.0649], ["N", 0.0, 0.0, 0.0649], ["N", 0.1667, 0.3333, 0.0649], ["N", 0.3333, 0.6667, 0.0649], ["N", 0.3333, 0.1667, 0.0649], ["N", 0.5, 0.5, 0.0649], ["N", 0.6667, 0.8333, 0.0649], ["N", 0.5, 0.0, 0.0649], ["N", 0.6667, 0.3333, 0.0649], ["N", 0.8333, 0.6667, 0.0649], ["N", 0.8333, 0.1667, 0.0649], ["Ga", 0.0, 0.5, 0.1041], ["Ga", 0.1667, 0.8333, 0.1041], ["Ga", 0.0, 0.0, 0.1041], ["Ga", 0.1667, 0.3333, 0.1041], ["Ga", 0.3333, 0.6667, 0.1041], ["Ga", 0.3333, 0.1667, 0.1041], ["Ga", 0.5, 0.5, 0.1041], ["Ga", 0.6667, 0.8333, 0.1041], ["Ga", 0.5, 0.0, 0.1041], ["Ga", 0.6667, 0.3333, 0.1041], ["Ga", 0.8333, 0.6667, 0.1041], ["Ga", 0.8333, 0.1667, 0.1041], ["N", 0.1667, 0.6667, 0.1169], ["N", 0.3333, 1.0, 0.1169], ["N", 0.1667, 0.1667, 0.1169], ["N", 0.3333, 0.5, 0.1169], ["N", 0.5, 0.8333, 0.1169], ["N", 0.5, 0.3333, 0.1169], ["N", 0.6667, 0.6667, 0.1169], ["N", 0.8333, 1.0, 0.1169], ["N", 0.6667, 0.1667, 0.1169], ["N", 0.8333, 0.5, 0.1169], ["N", 0.0, 0.8333, 0.1169], ["N", 1.0, 0.3333, 0.1169], ["Ga", 0.1667, 0.6667, 0.1562], ["Ga", 0.3333, 1.0, 0.1562], ["Ga", 0.1667, 0.1667, 0.1562], ["Ga", 0.3333, 0.5, 0.1562], ["Ga", 0.5, 0.8333, 0.1562], ["Ga", 0.5, 0.3333, 0.1562], ["Ga", 0.6667, 0.6667, 0.1562], ["Ga", 0.8333, 1.0, 0.1562], ["Ga", 0.6667, 0.1667, 0.1562], ["Ga", 0.8333, 0.5, 0.1562], ["Ga", 0.0, 0.8333, 0.1562], ["Ga", 1.0, 0.3333, 0.1562], ["N", 0.0, 0.5, 0.169], ["N", 0.1667, 0.8333, 0.169], ["N", 0.0, 0.0, 0.169], ["N", 0.1667, 0.3333, 0.169], ["N", 0.3333, 0.6667, 0.169], ["N", 0.3333, 0.1667, 0.169], ["N", 0.5, 0.5, 0.169], ["N", 0.6667, 0.8333, 0.169], ["N", 0.5, 0.0, 0.169], ["N", 0.6667, 0.3333, 0.169], ["N", 0.8333, 0.6667, 0.169], ["N", 0.8333, 0.1667, 0.169], ["Ga", 0.0, 0.5, 0.2082], ["Ga", 0.1667, 0.8333, 0.2082], ["Ga", 0.0, 0.0, 0.2082], ["Ga", 0.1667, 0.3333, 0.2082], ["Ga", 0.3333, 0.6667, 0.2082], ["Ga", 0.3333, 0.1667, 0.2082], ["Ga", 0.5, 0.5, 0.2082], ["Ga", 0.6667, 0.8333, 0.2082], ["Ga", 0.5, 0.0, 0.2082], ["Ga", 0.6667, 0.3333, 0.2082], ["Ga", 0.8333, 0.6667, 0.2082], ["Ga", 0.8333, 0.1667, 0.2082], ["N", 0.1667, 0.6667, 0.221], ["N", 0.3333, 1.0, 0.221], ["N", 0.1667, 0.1667, 0.221], ["N", 0.3333, 0.5, 0.221], ["N", 0.5, 0.8333, 0.221], ["N", 0.5, 0.3333, 0.221], ["N", 0.6667, 0.6667, 0.221], ["N", 0.8333, 1.0, 0.221], ["N", 0.6667, 0.1667, 0.221], ["N", 0.8333, 0.5, 0.221], ["N", 0.0, 0.8333, 0.221], ["N", 1.0, 0.3333, 0.221], ["H", 0.3333, 1.0, 0.2415], ["H", 0.1667, 0.1667, 0.2415], ["H", 0.3333, 0.5, 0.2415], ["H", 0.5, 0.8333, 0.2415], ["H", 0.6667, 0.6667, 0.2415], ["H", 0.6667, 0.1667, 0.2415], ["H", 0.8333, 0.5, 0.2415], ["H", 0.0, 0.8333, 0.2415], ["H", 1.0, 0.3333, 0.2415], ["N", 0.2144, 0.9996, 0.5931], ["Si", 0.6714, 0.5053, 0.6077], ["O", 0.9651, 0.2546, 0.8588], ["O", 0.8974, 0.6708, 0.8516], ["O", 0.7873, 0.2184, 0.8022], ["O", 0.6243, 0.6093, 0.8471], ["O", 0.2221, 0.4459, 0.8482], ["O", 0.0457, 0.5307, 0.5998], ["N", 0.1802, 0.3748, 0.6049], ["O", 0.9328, 0.9662, 0.5999], ["O", 0.6528, 0.2044, 0.7141], ["O", 0.3716, 0.6643, 0.966], ["O", 0.098, 0.5298, 0.7768], ["Ba", 0.006, 0.2279, 0.9356], ["Si", 0.317, 0.9372, 0.8671], ["Si", 0.0248, 0.6619, 0.8683], ["O", 0.0624, 0.8802, 0.7872], ["O", 0.1413, 0.8788, 0.7072], ["Ba", 0.106, 0.6207, 0.6962], ["O", 0.1769, 0.5487, 0.6447], ["O", 0.3142, 0.3085, 0.9225], ["Si", 0.343, 0.3395, 0.9536], ["O", 0.0031, 0.6761, 0.8996], ["O", 0.6459, 0.7972, 0.963], ["Ba", 0.1421, 0.1349, 0.6287], ["Si", 0.0915, 0.4172, 0.8667], ["Ba", 0.8983, 0.3154, 0.6428], ["Si", 0.718, 0.445, 0.7461], ["Si", 0.655, 0.9596, 0.6588], ["O", 0.6553, 0.3653, 0.9629], ["O", 0.6184, 0.3407, 0.6752], ["Ba", 0.4418, 0.4843, 0.8858], ["Ba", 0.023, 0.9628, 0.8446], ["O", 0.7667, 0.5942, 0.7608], ["Ba", 0.5673, 0.8902, 0.7347], ["O", 0.6329, 0.7174, 0.7831], ["O", 0.2368, 0.9656, 0.6573], ["Si", 0.2401, 0.5769, 0.7595], ["O", 0.6768, 0.328, 0.7691], ["Ba", 0.8936, 0.8906, 0.6998], ["N", 0.6441, 0.8399, 0.5981], ["Si", 0.7242, 0.5411, 0.8487], ["O", 0.7761, 0.1594, 0.8972], ["Ba", 0.2035, 0.6632, 0.9293], ["O", 0.6869, 0.43, 0.8726], ["O", 0.8241, 0.1328, 0.5995], ["Si", 0.9988, 0.9779, 0.7752], ["Ba", 0.0684, 0.7599, 0.6247], ["O", 0.2167, 0.3529, 0.9669], ["Si", 0.8233, 0.2914, 0.7207], ["O", 0.2008, 0.5281, 0.7281], ["Ba", 0.0572, 0.3018, 0.8008], ["Si", 0.7967, 0.9781, 0.6087], ["O", 0.8165, 0.6386, 0.5978], ["Si", 0.7113, 0.1987, 0.7741], ["O", 0.655, 0.8908, 0.6867], ["O", 0.5679, 0.0521, 0.7721], ["O", 0.355, 0.9089, 0.8976], ["O", 0.1126, 0.4347, 0.8985], ["Ba", 0.584, 0.972, 0.9276], ["Si", 0.1869, 0.5289, 0.6123], ["O", 0.942, 0.0454, 0.8923], ["O", 0.5285, 0.4996, 0.5982], ["Si", 0.7305, 0.5029, 0.6672], ["Ba", 0.2318, 0.0334, 0.9252], ["N", 0.8658, 0.8831, 0.7522], ["Ba", 0.4709, 0.1241, 0.6333], ["O", 0.6669, 0.3577, 0.6007], ["O", 0.0068, 0.0007, 0.9587], ["O", 0.7981, 0.9806, 0.6421], ["O", 0.016, 0.515, 0.8582], ["O", 0.3384, 0.7485, 0.7592], ["Ba", 0.6639, 0.2192, 0.8465], ["O", 0.3545, 0.2092, 0.9659], ["O", 0.8231, 0.2162, 0.7493], ["Si", 0.4908, 0.8305, 0.6082], ["O", 0.7725, 0.1297, 0.9617], ["Ba", 0.4923, 0.4774, 0.8012], ["O", 0.7146, 0.4638, 0.8205], ["O", 0.8482, 0.4514, 0.7287], ["O", 0.2625, 0.0493, 0.8693], ["O", 0.8873, 0.5431, 0.6616], ["Si", 0.2266, 0.0177, 0.6879], ["Ba", 0.8248, 0.4098, 0.9173], ["Si", 0.5022, 0.6613, 0.9521], ["O", 0.7552, 0.0014, 0.8544], ["O", 0.6682, 0.5304, 0.9217], ["Ba", 0.9647, 0.6196, 0.7991], ["O", 0.9294, 0.3055, 0.6981], ["Ba", 0.6056, 0.8963, 0.8155], ["O", 0.1304, 0.0938, 0.6836], ["Si", 0.6561, 0.5059, 0.9531], ["O", 0.4865, 0.9676, 0.5972], ["O", 0.4402, 0.9735, 0.8456], ["Si", 0.5782, 0.5421, 0.7101], ["Si", 0.7315, 0.7273, 0.7587], ["O", 0.4384, 0.4966, 0.6944], ["O", 0.6281, 0.6726, 0.7311], ["O", 0.66, 0.1053, 0.6568], ["Ba", 0.2092, 0.3017, 0.7225], ["O", 0.7933, 0.6416, 0.9656], ["N", 0.4984, 0.5025, 0.9629], ["Si", 0.8573, 0.1092, 0.8764], ["O", 0.1683, 0.7898, 0.8559], ["O", 0.9999, 0.4813, 0.9592], ["Ba", 0.2831, 0.9717, 0.7562], ["O", 0.498, 0.6847, 0.9206], ["Si", 0.5437, 0.2569, 0.704], ["Ba", 0.4419, 0.571, 0.6458], ["O", 0.9463, 0.0296, 0.8012], ["O", 0.2239, 0.8608, 0.9612], ["O", 0.7161, 0.6063, 0.689], ["N", 0.3402, 0.6789, 0.6006], ["N", 0.3815, 0.1318, 0.7026], ["O", 0.6595, 0.5227, 0.6401], ["N", 0.5781, 0.4013, 0.7256], ["Ba", 0.8494, 0.8072, 0.9242], ["O", 0.3049, 0.4814, 0.7715], ["O", 0.5109, 0.8443, 0.6415], ["O", 0.129, 0.1126, 0.76]]}, "structure_after_r2scan": {"lattice_angstrom": [[9.567, 5.524, 0.0], [-9.567, 5.524, 0.0], [0.0, 0.0, 49.895]], "sites_fractional": [["Ga", 0.0046, 0.5044, 0.5627], ["Ga", 0.1792, 0.8594, 0.563], ["Ga", 0.9983, 0.9953, 0.5636], ["Ga", 0.1685, 0.3382, 0.5669], ["Ga", 0.3326, 0.6681, 0.5617], ["Ga", 0.3166, 0.143, 0.5644], ["Ga", 0.4955, 0.4953, 0.5614], ["Ga", 0.6627, 0.8275, 0.5604], ["Ga", 0.5005, 0.9964, 0.5601], ["Ga", 0.6636, 0.3303, 0.5623], ["Ga", 0.8328, 0.6646, 0.5604], ["Ga", 0.8354, 0.1638, 0.5625], ["N", 0.1677, 0.677, 0.5504], ["N", 0.3442, 0.0033, 0.5461], ["N", 0.1618, 0.1686, 0.5514], ["N", 0.332, 0.4999, 0.5497], ["N", 0.4987, 0.8301, 0.5477], ["N", 0.491, 0.3228, 0.5509], ["N", 0.6648, 0.6619, 0.5486], ["N", 0.8324, 0.997, 0.5489], ["N", 0.6693, 0.1669, 0.5505], ["N", 0.8333, 0.4961, 0.5497], ["N", 0.9985, 0.8317, 0.5496], ["N", 0.0006, 0.3344, 0.5508], ["Ga", 0.1671, 0.6692, 0.511], ["Ga", 0.3343, 0.0006, 0.5087], ["Ga", 0.1661, 0.1679, 0.5116], ["Ga", 0.3324, 0.4993, 0.5107], ["Ga", 0.4993, 0.8326, 0.5094], ["Ga", 0.4976, 0.3305, 0.5111], ["Ga", 0.6662, 0.6661, 0.5098], ["Ga", 0.8338, 0.9999, 0.5103], ["Ga", 0.6673, 0.1669, 0.5106], ["Ga", 0.8339, 0.4992, 0.5103], ["Ga", 0.0003, 0.8338, 0.5103], ["Ga", 0.001, 0.3334, 0.5112], ["N", 0.0, 0.5, 0.4974], ["N", 0.1667, 0.8333, 0.4974], ["N", 0.0, 0.0, 0.4974], ["N", 0.1667, 0.3333, 0.4974], ["N", 0.3333, 0.6667, 0.4974], ["N", 0.3333, 0.1667, 0.4974], ["N", 0.5, 0.5, 0.4974], ["N", 0.6667, 0.8333, 0.4974], ["N", 0.5, 0.0, 0.4974], ["N", 0.6667, 0.3333, 0.4974], ["N", 0.8333, 0.6667, 0.4974], ["N", 0.8333, 0.1667, 0.4974], ["Ga", 0.0, 0.5, 0.4582], ["Ga", 0.1667, 0.8333, 0.4582], ["Ga", 0.0, 0.0, 0.4582], ["Ga", 0.1667, 0.3333, 0.4582], ["Ga", 0.3333, 0.6667, 0.4582], ["Ga", 0.3333, 0.1667, 0.4582], ["Ga", 0.5, 0.5, 0.4582], ["Ga", 0.6667, 0.8333, 0.4582], ["Ga", 0.5, 0.0, 0.4582], ["Ga", 0.6667, 0.3333, 0.4582], ["Ga", 0.8333, 0.6667, 0.4582], ["Ga", 0.8333, 0.1667, 0.4582], ["N", 0.1667, 0.6667, 0.4454], ["N", 0.3333, 1.0, 0.4454], ["N", 0.1667, 0.1667, 0.4454], ["N", 0.3333, 0.5, 0.4454], ["N", 0.5, 0.8333, 0.4454], ["N", 0.5, 0.3333, 0.4454], ["N", 0.6667, 0.6667, 0.4454], ["N", 0.8333, 1.0, 0.4454], ["N", 0.6667, 0.1667, 0.4454], ["N", 0.8333, 0.5, 0.4454], ["N", 0.0, 0.8333, 0.4454], ["N", 1.0, 0.3333, 0.4454], ["Ga", 0.1667, 0.6667, 0.4062], ["Ga", 0.3333, 1.0, 0.4062], ["Ga", 0.1667, 0.1667, 0.4062], ["Ga", 0.3333, 0.5, 0.4062], ["Ga", 0.5, 0.8333, 0.4062], ["Ga", 0.5, 0.3333, 0.4062], ["Ga", 0.6667, 0.6667, 0.4062], ["Ga", 0.8333, 1.0, 0.4062], ["Ga", 0.6667, 0.1667, 0.4062], ["Ga", 0.8333, 0.5, 0.4062], ["Ga", 0.0, 0.8333, 0.4062], ["Ga", 1.0, 0.3333, 0.4062], ["N", 0.0, 0.5, 0.3933], ["N", 0.1667, 0.8333, 0.3933], ["N", 0.0, 0.0, 0.3933], ["N", 0.1667, 0.3333, 0.3933], ["N", 0.3333, 0.6667, 0.3933], ["N", 0.3333, 0.1667, 0.3933], ["N", 0.5, 0.5, 0.3933], ["N", 0.6667, 0.8333, 0.3933], ["N", 0.5, 0.0, 0.3933], ["N", 0.6667, 0.3333, 0.3933], ["N", 0.8333, 0.6667, 0.3933], ["N", 0.8333, 0.1667, 0.3933], ["Ga", 0.0, 0.5, 0.3541], ["Ga", 0.1667, 0.8333, 0.3541], ["Ga", 0.0, 0.0, 0.3541], ["Ga", 0.1667, 0.3333, 0.3541], ["Ga", 0.3333, 0.6667, 0.3541], ["Ga", 0.3333, 0.1667, 0.3541], ["Ga", 0.5, 0.5, 0.3541], ["Ga", 0.6667, 0.8333, 0.3541], ["Ga", 0.5, 0.0, 0.3541], ["Ga", 0.6667, 0.3333, 0.3541], ["Ga", 0.8333, 0.6667, 0.3541], ["Ga", 0.8333, 0.1667, 0.3541], ["N", 0.1667, 0.6667, 0.3413], ["N", 0.3333, 1.0, 0.3413], ["N", 0.1667, 0.1667, 0.3413], ["N", 0.3333, 0.5, 0.3413], ["N", 0.5, 0.8333, 0.3413], ["N", 0.5, 0.3333, 0.3413], ["N", 0.6667, 0.6667, 0.3413], ["N", 0.8333, 1.0, 0.3413], ["N", 0.6667, 0.1667, 0.3413], ["N", 0.8333, 0.5, 0.3413], ["N", 0.0, 0.8333, 0.3413], ["N", 1.0, 0.3333, 0.3413], ["H", 0.3333, 1.0, 0.3208], ["H", 0.1667, 0.1667, 0.3208], ["H", 0.3333, 0.5, 0.3208], ["H", 0.5, 0.8333, 0.3208], ["H", 0.6667, 0.6667, 0.3208], ["H", 0.6667, 0.1667, 0.3208], ["H", 0.8333, 0.5, 0.3208], ["H", 0.0, 0.8333, 0.3208], ["H", 1.0, 0.3333, 0.3208], ["Ga", 0.9997, 0.4966, 0.9953], ["Ga", 0.1705, 0.8349, 0.9959], ["Ga", 0.0024, 0.0006, 0.9957], ["Ga", 0.1689, 0.3343, 0.0027], ["Ga", 0.3334, 0.6663, 0.0019], ["Ga", 0.3349, 0.171, 0.0018], ["Ga", 0.5, 0.503, 0.0034], ["Ga", 0.6712, 0.8348, 0.0001], ["Ga", 0.5006, 0.0029, 0.0066], ["Ga", 0.6676, 0.3391, 0.9997], ["Ga", 0.8354, 0.667, 0.0017], ["Ga", 0.8244, 0.1612, 0.9966], ["N", 0.1657, 0.6661, 0.0114], ["N", 0.3331, 0.0024, 0.0129], ["N", 0.1648, 0.1638, 0.0132], ["N", 0.3345, 0.5025, 0.0151], ["N", 0.5035, 0.8365, 0.0132], ["N", 0.5025, 0.3371, 0.0142], ["N", 0.6679, 0.6691, 0.0142], ["N", 0.8355, 0.0009, 0.0115], ["N", 0.6663, 0.1723, 0.0128], ["N", 0.8374, 0.4998, 0.0125], ["N", 0.0043, 0.8355, 0.0112], ["N", 0.996, 0.3286, 0.0111], ["Ga", 0.1646, 0.6661, 0.0508], ["Ga", 0.3309, 0.9995, 0.0524], ["Ga", 0.165, 0.1651, 0.0519], ["Ga", 0.3332, 0.5, 0.0533], ["Ga", 0.5009, 0.8323, 0.0528], ["Ga", 0.5008, 0.3337, 0.0527], ["Ga", 0.6674, 0.6674, 0.0527], ["Ga", 0.835, 0.0009, 0.0508], ["Ga", 0.6691, 0.1696, 0.0524], ["Ga", 0.8349, 0.5, 0.0515], ["Ga", 0.0014, 0.8349, 0.0507], ["Ga", 0.9985, 0.3331, 0.0507], ["N", 0.0, 0.5, 0.0649], ["N", 0.1667, 0.8333, 0.0649], ["N", 0.0, 0.0, 0.0649], ["N", 0.1667, 0.3333, 0.0649], ["N", 0.3333, 0.6667, 0.0649], ["N", 0.3333, 0.1667, 0.0649], ["N", 0.5, 0.5, 0.0649], ["N", 0.6667, 0.8333, 0.0649], ["N", 0.5, 0.0, 0.0649], ["N", 0.6667, 0.3333, 0.0649], ["N", 0.8333, 0.6667, 0.0649], ["N", 0.8333, 0.1667, 0.0649], ["Ga", 0.0, 0.5, 0.1041], ["Ga", 0.1667, 0.8333, 0.1041], ["Ga", 0.0, 0.0, 0.1041], ["Ga", 0.1667, 0.3333, 0.1041], ["Ga", 0.3333, 0.6667, 0.1041], ["Ga", 0.3333, 0.1667, 0.1041], ["Ga", 0.5, 0.5, 0.1041], ["Ga", 0.6667, 0.8333, 0.1041], ["Ga", 0.5, 0.0, 0.1041], ["Ga", 0.6667, 0.3333, 0.1041], ["Ga", 0.8333, 0.6667, 0.1041], ["Ga", 0.8333, 0.1667, 0.1041], ["N", 0.1667, 0.6667, 0.1169], ["N", 0.3333, 1.0, 0.1169], ["N", 0.1667, 0.1667, 0.1169], ["N", 0.3333, 0.5, 0.1169], ["N", 0.5, 0.8333, 0.1169], ["N", 0.5, 0.3333, 0.1169], ["N", 0.6667, 0.6667, 0.1169], ["N", 0.8333, 1.0, 0.1169], ["N", 0.6667, 0.1667, 0.1169], ["N", 0.8333, 0.5, 0.1169], ["N", 0.0, 0.8333, 0.1169], ["N", 1.0, 0.3333, 0.1169], ["Ga", 0.1667, 0.6667, 0.1562], ["Ga", 0.3333, 1.0, 0.1562], ["Ga", 0.1667, 0.1667, 0.1562], ["Ga", 0.3333, 0.5, 0.1562], ["Ga", 0.5, 0.8333, 0.1562], ["Ga", 0.5, 0.3333, 0.1562], ["Ga", 0.6667, 0.6667, 0.1562], ["Ga", 0.8333, 1.0, 0.1562], ["Ga", 0.6667, 0.1667, 0.1562], ["Ga", 0.8333, 0.5, 0.1562], ["Ga", 0.0, 0.8333, 0.1562], ["Ga", 1.0, 0.3333, 0.1562], ["N", 0.0, 0.5, 0.169], ["N", 0.1667, 0.8333, 0.169], ["N", 0.0, 0.0, 0.169], ["N", 0.1667, 0.3333, 0.169], ["N", 0.3333, 0.6667, 0.169], ["N", 0.3333, 0.1667, 0.169], ["N", 0.5, 0.5, 0.169], ["N", 0.6667, 0.8333, 0.169], ["N", 0.5, 0.0, 0.169], ["N", 0.6667, 0.3333, 0.169], ["N", 0.8333, 0.6667, 0.169], ["N", 0.8333, 0.1667, 0.169], ["Ga", 0.0, 0.5, 0.2082], ["Ga", 0.1667, 0.8333, 0.2082], ["Ga", 0.0, 0.0, 0.2082], ["Ga", 0.1667, 0.3333, 0.2082], ["Ga", 0.3333, 0.6667, 0.2082], ["Ga", 0.3333, 0.1667, 0.2082], ["Ga", 0.5, 0.5, 0.2082], ["Ga", 0.6667, 0.8333, 0.2082], ["Ga", 0.5, 0.0, 0.2082], ["Ga", 0.6667, 0.3333, 0.2082], ["Ga", 0.8333, 0.6667, 0.2082], ["Ga", 0.8333, 0.1667, 0.2082], ["N", 0.1667, 0.6667, 0.221], ["N", 0.3333, 1.0, 0.221], ["N", 0.1667, 0.1667, 0.221], ["N", 0.3333, 0.5, 0.221], ["N", 0.5, 0.8333, 0.221], ["N", 0.5, 0.3333, 0.221], ["N", 0.6667, 0.6667, 0.221], ["N", 0.8333, 1.0, 0.221], ["N", 0.6667, 0.1667, 0.221], ["N", 0.8333, 0.5, 0.221], ["N", 0.0, 0.8333, 0.221], ["N", 1.0, 0.3333, 0.221], ["H", 0.3333, 1.0, 0.2415], ["H", 0.1667, 0.1667, 0.2415], ["H", 0.3333, 0.5, 0.2415], ["H", 0.5, 0.8333, 0.2415], ["H", 0.6667, 0.6667, 0.2415], ["H", 0.6667, 0.1667, 0.2415], ["H", 0.8333, 0.5, 0.2415], ["H", 0.0, 0.8333, 0.2415], ["H", 1.0, 0.3333, 0.2415], ["N", 0.2141, 0.9986, 0.5928], ["Si", 0.6711, 0.5029, 0.6077], ["O", 0.9756, 0.2558, 0.8582], ["O", 0.908, 0.6705, 0.8499], ["O", 0.7627, 0.1739, 0.8005], ["O", 0.6367, 0.6121, 0.8458], ["O", 0.2359, 0.4494, 0.8501], ["O", 0.0457, 0.5258, 0.5999], ["N", 0.1806, 0.3708, 0.6048], ["O", 0.9316, 0.9626, 0.6001], ["O", 0.6555, 0.1963, 0.7126], ["O", 0.3725, 0.6674, 0.9659], ["O", 0.0587, 0.4818, 0.7716], ["Ba", 0.0063, 0.2319, 0.936], ["Si", 0.3248, 0.9417, 0.8679], ["Si", 0.0327, 0.6614, 0.8675], ["O", 0.0911, 0.8966, 0.7917], ["O", 0.1401, 0.8737, 0.7064], ["Ba", 0.0862, 0.606, 0.6987], ["O", 0.1779, 0.5428, 0.6449], ["O", 0.3178, 0.3146, 0.9222], ["Si", 0.3443, 0.3425, 0.9534], ["O", 0.0043, 0.6714, 0.8986], ["O", 0.6472, 0.799, 0.963], ["Ba", 0.1422, 0.1308, 0.629], ["Si", 0.0996, 0.4191, 0.8668], ["Ba", 0.9016, 0.3086, 0.643], ["Si", 0.7042, 0.4179, 0.7477], ["Si", 0.6535, 0.9529, 0.6599], ["O", 0.6555, 0.3677, 0.9629], ["O", 0.6222, 0.3348, 0.6742], ["Ba", 0.453, 0.4905, 0.8854], ["Ba", 0.0287, 0.9587, 0.8449], ["O", 0.7442, 0.5598, 0.7645], ["Ba", 0.5048, 0.8048, 0.7343], ["O", 0.625, 0.708, 0.7809], ["O", 0.2282, 0.9642, 0.6563], ["Si", 0.2198, 0.5632, 0.7611], ["O", 0.6529, 0.2865, 0.7679], ["Ba", 0.8944, 0.8962, 0.7037], ["N", 0.6425, 0.8373, 0.5983], ["Si", 0.7351, 0.5417, 0.8473], ["O", 0.7842, 0.1609, 0.896], ["Ba", 0.2044, 0.6673, 0.9291], ["O", 0.6964, 0.4328, 0.8717], ["O", 0.8242, 0.129, 0.5999], ["Si", 0.0053, 0.9662, 0.7769], ["Ba", 0.0699, 0.7543, 0.6247], ["O", 0.2178, 0.355, 0.9669], ["Si", 0.8219, 0.2801, 0.7211], ["O", 0.2385, 0.556, 0.7281], ["Ba", 0.0403, 0.2777, 0.7998], ["Si", 0.7955, 0.9737, 0.6093], ["O", 0.8168, 0.6361, 0.5978], ["Si", 0.6958, 0.1612, 0.7715], ["O", 0.6476, 0.8785, 0.6875], ["O", 0.5598, 0.0113, 0.7667], ["O", 0.3581, 0.9149, 0.899], ["O", 0.1083, 0.4353, 0.8988], ["Ba", 0.5895, 0.9734, 0.9254], ["Si", 0.1871, 0.5245, 0.6124], ["O", 0.9579, 0.0547, 0.894], ["O", 0.5292, 0.4994, 0.5982], ["Si", 0.734, 0.4965, 0.6662], ["Ba", 0.2301, 0.038, 0.9243], ["N", 0.885, 0.8481, 0.7548], ["Ba", 0.4721, 0.1183, 0.6348], ["O", 0.6646, 0.3546, 0.6007], ["O", 0.0045, 0.004, 0.9592], ["O", 0.7955, 0.9732, 0.6426], ["O", 0.0264, 0.5163, 0.8567], ["O", 0.2872, 0.7314, 0.7667], ["Ba", 0.6754, 0.2189, 0.8461], ["O", 0.3541, 0.2111, 0.9656], ["O", 0.8198, 0.1965, 0.7484], ["Si", 0.4895, 0.8282, 0.6084], ["O", 0.7691, 0.1295, 0.9618], ["Ba", 0.4869, 0.4761, 0.8033], ["O", 0.7254, 0.4632, 0.8193], ["O", 0.8414, 0.4358, 0.731], ["O", 0.2675, 0.052, 0.8694], ["O", 0.8894, 0.534, 0.6599], ["Si", 0.2236, 0.0135, 0.6874], ["Ba", 0.8266, 0.4113, 0.9165], ["Si", 0.503, 0.6642, 0.952], ["O", 0.7755, 0.9974, 0.8549], ["O", 0.6706, 0.5334, 0.9215], ["Ba", 0.9847, 0.6277, 0.7974], ["O", 0.9384, 0.3085, 0.6995], ["Ba", 0.6309, 0.8966, 0.8146], ["O", 0.1302, 0.0939, 0.6848], ["Si", 0.6574, 0.5085, 0.9529], ["O", 0.4845, 0.9648, 0.5974], ["O", 0.4523, 0.98, 0.8477], ["Si", 0.5876, 0.5327, 0.7096], ["Si", 0.734, 0.7066, 0.7598], ["O", 0.4481, 0.4974, 0.6945], ["O", 0.6425, 0.6629, 0.7308], ["O", 0.6634, 0.101, 0.658], ["Ba", 0.2187, 0.3038, 0.7234], ["O", 0.7941, 0.6437, 0.9656], ["N", 0.4995, 0.5053, 0.9627], ["Si", 0.8714, 0.1116, 0.8765], ["O", 0.1786, 0.7923, 0.8567], ["O", 0.0006, 0.4824, 0.9593], ["Ba", 0.291, 0.9719, 0.7562], ["O", 0.4992, 0.6873, 0.9205], ["Si", 0.5458, 0.2471, 0.7027], ["Ba", 0.444, 0.5717, 0.6459], ["O", 0.9335, 0.009, 0.8011], ["O", 0.212, 0.859, 0.9608], ["O", 0.7264, 0.5988, 0.6891], ["N", 0.3392, 0.6765, 0.6008], ["N", 0.3834, 0.1243, 0.7004], ["O", 0.6601, 0.5199, 0.6401], ["N", 0.5755, 0.3869, 0.725], ["Ba", 0.8538, 0.811, 0.9248], ["O", 0.2934, 0.478, 0.774], ["O", 0.5093, 0.843, 0.6418], ["O", 0.1221, 0.1066, 0.7605]]}, "definitions": "The barrier for holes is the channel's valence edge less the insulator's, and that for electrons is the insulator's conduction edge less the channel's. By our own rule, the glass's valence edge passes over one filled level for every 20 anions, which in oxides usually puts it 0.2 to 0.7 eV under the highest, and with nitrogen can put it further. Its conduction edge passes over up to as many empty levels that are spread over fewer than ten atoms.", "run_times": ["r²SCAN and HSE06 on the channel's crystal (4 atoms): 11 s on 16 vCPUs (Intel Xeon).", "melt, quench and vibrations of the glass with PET-MAD, 6 runs (102 atoms): 1,307 to 1,697 s each on 4 vCPUs (AMD EPYC).", "r²SCAN relaxation of the glass in the DFT code, 6 runs (102 atoms): 195 to 742 s each on 16 vCPUs (Intel Xeon).", "levels of the glass in the DFT code, once with HSE06 and twice with dielectric-dependent PBE0, 6 runs (102 atoms): 338 to 494 s each on 16 vCPUs (Intel Xeon).", "melt and quench of the insulator on the channel with PET-MAD, 10 runs (288 atoms): 1,045 to 1,647 s each on 16 vCPUs (AMD EPYC).", "r²SCAN relaxation of the stack in the DFT code, 10 runs (378 atoms): 562 to 1,182 s each on 16 vCPUs (AMD EPYC, Intel Xeon)."]}